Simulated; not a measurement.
{"formula": "Ba2PuO3", "space_group": "Cmc2_1", "property": "magnetic ground state among collinear orders", "method": {"name": "r²SCAN", "program": "dft", "known_error": "On compounds of Ce, Yb and the actinides in our tests, it told rightly whether a magnet has a net moment or is an antiferromagnet in 29 of 41, and gave moments to 30 of 43 that have no magnetic order."}, "notes": ["The moments are spins alone, and a site's is that within a sphere whose radius is about 0.4 of its atom's shortest bond.", "A label such as O1 counts that element's sites, in the structure's order.", "The values with spin–orbit coupling rest on a further run, with no atom moved and the spins started along c. All the others leave it out. A small change in an actinide's spin doesn't show that the coupling matters little.", "A partly filled 5f shell has several states in r²SCAN, and a calculation can end in one that is up to 0.1 eV per atom above the lowest, with another gap and another ranking of the magnetic orders.", "The moments on plutonium are the spins alone, without the orbital moment, which opposes the spin and is usually as large or larger. The real moments on plutonium, and their order, may be quite different, or they may vanish. With five 5f electrons plutonium's real moment is about 1 μB at most, and with six it is zero, so a larger spin here doesn't mean a larger real moment.", "The fillings of the 5f orbitals in these states weren't compared, so some of the difference between them may not be a coupling of the spins.", "r²SCAN puts the filled 5f levels of plutonium too high and the empty ones too low, so the real gap may be much wider than r²SCAN's, as it was by 1.5 to 2 eV in our tests of three dioxides.", "With spin–orbit coupling a gap in r²SCAN is usually too narrow, so it needn't be nearer the real one than the gap without."], "caution": "Some of these results are doubtful; see the notes after them.", "values": {"magnetic_order": "antiferromagnetic", "kind_of_order_is_decided_in_this_method": true, "net_moment_μB_per_formula_unit": 0.0, "site_moments_μB": {"Pu": [4.27, -4.27], "O1": [0.05, -0.05], "O2": [0.04, -0.04]}, "with_spin_orbit": {"sizes_of_spin_moments_μB": {"Pu": 4.07}}, "without_it_on_the_same_k_points": {"sizes_of_spin_moments_μB": {"Pu": 4.27}}, "list_of_orders": [{"order": "the ground state's order (spins opposed in none of the Pu–Pu pairs at 3.98 Å, all at 5.25 Å, all at 7.00 Å and half at 7.35 Å)", "energy_meV_per_magnetic_atom": -42}, {"order": "spins opposed in all of the Pu–Pu pairs at 3.98 Å, all at 5.25 Å, none at 7.00 Å and none at 7.35 Å", "energy_meV_per_magnetic_atom": -25}, {"order": "spins opposed in all of the Pu–Pu pairs at 3.98 Å, all at 5.25 Å, none at 7.00 Å and all at 7.35 Å", "energy_meV_per_magnetic_atom": -20}, {"order": "spins opposed in half of the Pu–Pu pairs at 3.98 Å, half at 5.25 Å, none at 7.00 Å and half at 7.35 Å", "energy_meV_per_magnetic_atom": -11.4}, {"order": "parallel spins", "energy_meV_per_magnetic_atom": 0}]}, "structure": {"cell": {"a": 13.368, "b": 6.874, "c": 6.035}, "sites": [["Ba", "8b", 0.1571, 0.1852, 0], ["Pu", "4a", 0, 0.3032, 0.4912], ["O", "4a", 0, 0.3952, 0.1398], ["O", "8b", 0.1599, 0.195, 0.5453]], "relaxed_in": "r²SCAN", "starting_structure": "a calculated one from the Alexandria database"}, "ground_state": {"method": "r²SCAN", "program": "dft", "energy_above_hull_meV_per_atom": 61}, "notes_on_the_results": {"notes": ["By their coarse meshes of k-points, the list's energies can be several meV off.", "Spins are parallel out to 4.05 Å, and opposed in all of the Pu–Pu pairs at 5.15 Å and in none at 6.04 Å. The spins form (110) layers 2.4 to 3.7 Å apart, two up and two down.", "This is the lowest state found from 13 collinear starts. The list's distances and energies, per Pu, are from rougher runs with fewer k-points, on the structure relaxed from parallel spins. With the two compared states relaxed and with the full k-points, this state lies 51 meV per Pu below parallel spins. The list leaves out further states, from −9.1 up. In the list, the state at 0 is a metal."]}}